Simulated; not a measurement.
{"formula": "C2H6N4NaO4P", "space_group": "C2/c", "property": "electronic permittivity and Born charges", "method": {"name": "HSE06 perturbation theory, with the ions held, on the structure from r²SCAN+rVV10", "program": "dft", "known_error": "In our tests of HSE06 on 19 crystals without moments, the electronic permittivity was typically 2% from the measured one, and at worst 35% too low, but no tested crystal was molecular or hydrogen-bonded."}, "notes": ["The indices and the reflectance, at normal incidence, hold well below the gap and above the vibrations, and the polarisability is by Clausius and Mossotti's relation. A single permittivity is a mean over directions, and the single index and the reflectance follow from the mean electronic permittivity. The principal indices are listed lowest first, and the birefringence is their spread.", "Tensors have x along a and y in the plane of a and b, and a Born tensor is that of the atom at its site's listed position, with a row for each direction of the field. An element's sites are numbered in the structure's order.", "The structure's stability wasn't tested in HSE06.", "The remaining notes are on the crystal's structure and ground state.", "The gap in r²SCAN+rVV10 is typically 20 to 30% too narrow, by our tests."], "structure": {"cell": {"a": 8.87, "b": 11.625, "c": 6.766, "beta": 103.74}, "sites": [["Na", "4a", 0, 0, 0], ["C", "8f", 0.2068, 0.403, 0.1336], ["P", "4e", 0, 0.2545, 0.25], ["O", "8f", 0.0204, 0.1937, 0.4485], ["O", "8f", 0.1949, 0.0183, 0.816], ["N", "8f", 0.1457, 0.3758, 0.9388], ["N", "8f", 0.1562, 0.3427, 0.2796], ["H", "8f", 0.0852, 0.3012, 0.9098], ["H", "8f", 0.1931, 0.4138, 0.8329], ["H", "8f", 0.2187, 0.3598, 0.4227]], "relaxed_in": "r²SCAN+rVV10", "starting_structure": "a calculated one from the Materials Project"}, "values": {"electronic_permittivity": 2.44, "refractive_index": 1.56, "principal_refractive_indices": [1.531, 1.541, 1.61], "birefringence": 0.079, "reflectance_below_the_gap": 0.048, "electronic_polarisability_Å3_per_formula_unit": 13.1, "electronic_permittivity_tensor": [[2.37, 0, -0.08], [0, 2.38, 0], [-0.08, 0, 2.57]], "born_charges_e": [{"site": "Na", "mean": 1.2, "tensor": [[1.33, -0.02, 0.08], [0.01, 1.24, -0.12], [0.03, 0.1, 1.03]]}, {"site": "C", "mean": 1.94, "tensor": [[1.43, 1.19, -0.43], [1.13, 1.71, -0.07], [-0.02, 0.19, 2.69]]}, {"site": "P", "mean": 3.05, "tensor": [[3.41, 0, 0.04], [0, 2.99, 0], [-0.63, 0, 2.75]]}, {"site": "O1", "mean": -1.44, "tensor": [[-1.3, 0.05, 0.11], [0.08, -1.41, 0.4], [0.13, 0.36, -1.6]]}, {"site": "O2", "mean": -1.41, "tensor": [[-1.43, -0.74, -0.09], [-0.66, -1.62, -0.24], [-0.08, -0.39, -1.19]]}, {"site": "N1", "mean": -1.08, "tensor": [[-0.73, -0.1, 0.01], [-0.13, -0.78, -0.08], [-0.2, 0.04, -1.74]]}, {"site": "N2", "mean": -1.42, "tensor": [[-1.59, -0.74, 0.38], [-0.54, -1.33, 0.39], [0.49, 0.39, -1.32]]}, {"site": "H1", "mean": 0.43, "tensor": [[0.52, 0.11, -0.06], [0.09, 0.46, -0.06], [0, -0.12, 0.3]]}, {"site": "H2", "mean": 0.47, "tensor": [[0.39, 0, -0.11], [0.1, 0.5, -0.26], [-0.17, -0.31, 0.52]]}, {"site": "H3", "mean": 0.38, "tensor": [[0.35, -0.18, 0.13], [-0.15, 0.35, 0.04], [0.14, 0.03, 0.44]]}]}, "ground_state": {"method": "r²SCAN+rVV10", "program": "dft", "energy_above_hull_meV_per_atom": 38, "magnetic_order": "none"}, "run_times": {"this_property": ["HSE06 single point (36 atoms, 8 k-points): 12 s on 16 vCPUs (AMD EPYC).", "HSE06 DFPT permittivity and Born charges with their ground state (36 atoms, 8 k-points, further k-points of its own for the field's response): 63 s on 16 vCPUs (AMD EPYC).", "Together these used 20 vCPU-minutes."]}}